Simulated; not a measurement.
{"formula": "LaMg2Ir", "space_group": "Cmcm", "property": "orbital make-up of the electronic states", "method": {"name": "r²SCAN, with Löwdin's projections of the states", "program": "our DFT code", "known_error": "In our tests on 61 crystals, our DFT code and VASP agreed within 0.05 eV on a centre and 1 point on a share nine times in ten, but another choice of orbitals often changes a share by 10 to 60% of itself, and typically moves a centre by 0.1 eV, or by 0.3 for an early metal's d and 0.7 for a metal's p."}, "notes": ["Our DFT code projects the states on free atoms' orbitals, made orthogonal by Löwdin's method, and our own script averages over energy, so counts and shares are approximate.", "A shell's centre is the mean energy of the middle 80% of its filled states, over all its element's atoms, and its marks are the means around their 10% and 90% points. Its count includes its share of the bonds, so a formally empty shell has one too.", "Energies are from the Fermi level, and states are counted down to −12 eV, or −17 for La 5d. A shell may have gaps between its marks, so its centre is a mean and needn't be a level. Weight in a distant band can pull a mark far out, and the centre too.", "Densities of states are of both spins, and are converged to about 5%, except beside narrow peaks and in dips. Those at the Fermi level are averaged over about 0.1 eV, so beside a steep edge they take in its tail.", "The rest of the states lies in shells that aren't named, such as most elements' outer s, or in no orbital, as between the atoms. Most metals' empty p shells aren't projected on, so their neighbours' counts and shares take in part of that weight.", "The d shell of La is wide enough to take in part of the neighbours' states, so its weight in the filled states and at the Fermi level can be too high.", "The f shell of La is empty in the free atom, so its count is mixed in from other states, and its weight in the filled states and at the Fermi level depends much on the projection.", "These states are calculated without spin–orbit coupling, which would split Ir 5d."], "values": {"filled_shells": {"La 5d": {"electrons_per_atom": 2.6, "centre_eV": -2.17, "lower_mark_eV": -4.0, "upper_mark_eV": -0.3}, "La 4f": {"electrons_per_atom": 0.2, "centre_eV": -1.6, "lower_mark_eV": -2.9, "upper_mark_eV": -0.2}, "Ir 5d": {"electrons_per_atom": 8.5, "centre_eV": -2.33, "lower_mark_eV": -3.2, "upper_mark_eV": -1.3}}, "states_at_the_fermi_level_per_eV_per_atom": 0.7, "mean_states_per_eV_per_atom_in_ranges_from_the_fermi_level": {"−1.5 to 0 eV": 0.49, "−0.3 to 0 eV": 0.67, "0 to 0.3 eV": 0.61, "0 to 1.5 eV": 0.62}, "shares_at_the_fermi_level_percent": {"La 5d": 40, "Ir 5d": 18, "La 4f": 5, "the rest": 37}, "states_at_the_fermi_level_per_eV_per_atom_of_its_element": {"La 5d": 1.11, "La 4f": 0.15, "Ir 5d": 0.5}}, "structure": {"cell": {"a": 4.217, "b": 10.33, "c": 8.44}, "sites": [["La", "4c", 0, 0.0613, 0.25], ["Mg", "8f", 0, 0.34, 0.057], ["Ir", "4c", 0, 0.7707, 0.25]], "relaxed_in": "r²SCAN", "starting_structure": "a calculated one, made by putting other elements into a structure from the Materials Project or the Crystallography Open Database and relaxing it with the learned potential PET-OMat"}, "ground_state": {"method": "r²SCAN", "program": "our DFT code", "energy_above_hull_meV_per_atom": 5, "magnetic_order": "none"}, "notes_on_the_results": {"notes": ["Within 1.5 eV of the Fermi level the density of states, per eV and atom and averaged over about 0.1 eV, is highest (0.76) at +1.15 eV. Within 1.5 eV of the Fermi level it is lowest (0.30) at −1.00 eV."]}, "run_times": {"this_property": ["Our DFT code, r²SCAN single point with density of states (8 atoms, 405 k-points, 2,312-point k-mesh for the density of states): 26 s on 16 vCPUs (AMD EPYC)."]}}